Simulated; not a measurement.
{"formula": "CeEuB8", "space_group": "Cmmm", "property": "Bader charges", "method": {"name": "r²SCAN, with Bader's analysis of the density", "program": "our DFT code", "known_error": "In our tests on over 100 crystals, our DFT code's and VASP's mean charges of an element differed by 0.01 e in the median, and by about 0.3 e at most, in perchlorates, where our DFT code's match a calculation with all the electrons."}, "notes": ["Sites are numbered by element in the order of the structure's list, and are given only where an element's atoms differ by 0.05 e or more.", "A Bader charge is not an oxidation state: in a salt it's usually smaller, and in an alloy it also counts how the atoms share the space.", "Our own script averages the atoms' charges, and gives any maximum of the density on a bond between two like atoms of a non-metal or metalloid to those atoms.", "Electrons between the atoms, as in an electride, count as an atom's unless the density has a maximum there.", "The remaining notes are on the crystal's structure and ground state.", "r²SCAN leaves the 4f electron of trivalent Ce at the Fermi level, which can make an insulator a metal. A partly filled 4f shell has several states in r²SCAN, and a calculation can end in one that is up to 0.1 eV per atom above the lowest. r²SCAN puts Eu's filled 4f levels too high, which narrows the gap of a compound of divalent Eu or closes it, and its volume can be 5% too small. It also binds trivalent Eu too weakly, by about 0.6 eV for each Eu atom beyond its usual error, in our test against measurement.", "r²SCAN can choose the wrong magnetic order in a metal."], "values": {"mean_charges_e": {"Ce": 1.64, "Eu": 1.43, "B": -0.38}, "charges_of_unlike_sites_e": {"B1": -0.27, "B2": -0.33, "B3": -0.4, "B4": -0.42, "B5": -0.42}, "mean_basin_volumes_Å3": {"Ce": 18.0, "Eu": 16.4, "B": 8.9}}, "structure": {"cell": {"a": 10.163, "b": 10.173, "c": 4.086}, "sites": [["Ce", "4g", 0.1859, 0, 0], ["Eu", "4i", 0, 0.3154, 0], ["B", "4h", 0.4109, 0, 0.5], ["B", "4j", 0, 0.0872, 0.5], ["B", "8m", 0.25, 0.25, 0.2032], ["B", "8q", 0.1437, 0.1814, 0.5], ["B", "8q", 0.1819, 0.3571, 0.5]], "relaxed_in": "r²SCAN", "starting_structure": "a guess, made by putting other elements into another crystal's structure, and relaxing or resizing it with learned potentials"}, "ground_state": {"method": "r²SCAN", "program": "our DFT code", "energy_above_hull_meV_per_atom": 0, "magnetic_order": "antiferromagnetic"}, "run_times": {"this_property": ["Our DFT code, r²SCAN single point with Bader charges (20 atoms, 400 k-points, spin-polarised): 8.3 min on 16 vCPUs (Intel Xeon)."]}}